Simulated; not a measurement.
{"formula": "Cs2NaYBr6", "space_group": "P2_1/c", "property": "relaxed structure and formation energy", "method": {"name": "r²SCAN+rVV10", "program": "dft"}, "notes": ["The hull is built from a list of measured and predicted phases of these elements, in the same method. Most of those were relaxed by a learned potential and then loosely by DFT, which in a few left the potential's cell as it was.", "In our tests the cohesive energies of 22 transition metals missed by 0.4 eV per atom on average, and a compound carries its elements' errors in proportion.", "A label such as Br1 counts that element's sites, in the structure's order.", "The formation energy is relative to bcc Cs, bcc Na, hcp Y (ferromagnetic in r²SCAN+rVV10, unlike the real metal; the moments lower that metal by about 40 meV per Y atom) and solid Br₂.", "The gap of a halide in r²SCAN+rVV10 is typically 25 to 35% too narrow, by our tests."], "structure": {"cell": {"a": 7.95, "b": 7.905, "c": 13.739, "beta": 125.35}, "sites": [["Cs", "4e", 0.2488, 0.0075, 0.7496], ["Na", "2a", 0, 0, 0], ["Y", "2d", 0.5, 0, 0.5], ["Br", "4e", 0.2268, 0.234, 0.4854], ["Br", "4e", 0.2532, 0.7402, 0.4863], ["Br", "4e", 0.2815, -0.0005, 0.2536]], "relaxed_in": "r²SCAN+rVV10", "before_relaxation": {"source": "a calculated one from the Alexandria database", "space_group": "P2_1/c", "cell": {"a": 8.127, "b": 8.121, "c": 14.098, "beta": 125.18}, "sites": [["Cs", "4e", 0.2462, 0.0206, 0.7498], ["Na", "2a", 0, 0, 0], ["Y", "2d", 0.5, 0, 0.5], ["Br", "4e", 0.2135, 0.2176, 0.4808], ["Br", "4e", 0.2656, 0.7318, 0.4823], ["Br", "4e", 0.2937, 0.0011, 0.2575]]}}, "values": {"formation_energy_eV_per_atom": -2.106, "energy_above_hull_meV_per_atom": 0, "cohesive_energy_eV_per_atom": 3.7, "band_gap_eV": 4.73, "gap_is_direct": true, "least_direct_gap_eV": 4.73, "density_g_per_cm3": 4.04, "volume_Å3_per_atom": 35.21, "magnetic_order": "none", "dimensions_of_bonding": 3, "is_polar": false, "nearest_neighbours_Å": {"Y–Br": 2.77, "Na–Br": 2.85, "Cs–Br": 3.76}, "neighbours": {"Cs": "12 Br at 3.76 to 4.21 Å [CsBr₁₂ cuboctahedron]", "Na": "6 Br at 2.85 Å [NaBr₆ octahedron]", "Y": "6 Br at 2.77 Å [YBr₆ octahedron]", "Br1": "1 Y at 2.77 Å, 1 Na at 2.85 Å and 4 Cs at 3.77 to 4.21 Å", "Br2": "1 Y at 2.77 Å, 1 Na at 2.85 Å and 4 Cs at 3.78 to 4.21 Å", "Br3": "1 Y at 2.77 Å, 1 Na at 2.85 Å and 4 Cs at 3.76 to 4.19 Å"}, "lowest_mixture_of_other_formulas": [{"formula": "Cs3Y2Br9", "space_group": "R-3c", "share_of_atoms": 0.467, "formation_energy_eV_per_atom": -2.172, "structure_is_from": "the Materials Project"}, {"formula": "Cs3YBr6", "space_group": "P4_2/m", "share_of_atoms": 0.333, "formation_energy_eV_per_atom": -2.163, "structure_is_by_analogy": true}, {"formula": "NaBr", "space_group": "Fm-3m", "share_of_atoms": 0.2, "formation_energy_eV_per_atom": -1.8, "structure_is_from": "the Materials Project"}], "energy_above_that_mixture_meV_per_atom": -12}, "measured": ["Measured at an unlisted temperature, in space group Fm-3m: a = 11.305 Å (Reber et al., Inorganic Chemistry 28, 3249, 1989; COD 4344488). The relaxed volume is 2.5% smaller. The relaxed crystal is less symmetric than the measured one: its cell's shape differs by strains of up to 0.3%, and its atoms are displaced by up to 0.22 Å. The measured crystal has half as many atoms in its primitive cell.", "Measured on Cs2NaYBr6 (Fm-3m): density 3.9 g/cm³ (Ce-doped).", "Measured on Cs2NaYBr6 (Fm-3m): volume 36.12 Å³/atom (diffraction)."], "notes_on_the_results": {"notes": ["DFT reaches this structure both by itself and after a learned potential has taken the relaxation's first steps. No distortion of lower symmetry was looked for, except any that an order of spins or orbitals brings, so the crystal may be unstable against one.", "Through its 6 Br, Na shares corners with 6 Y. Through its 6 Br, Y shares corners with 6 Na. That count leaves out Cs.", "Another structure of this formula, a measured one (COD 4344488) in space group Fm-3m, is level with the crystal, and has nearly the same volume.", "No moments survive from a start with parallel spins.", "The band gap is direct, at Γ."], "on_the_method": {"known_error": "On compounds with a large volume per atom in our tests, it missed measured formation enthalpies by 0.06 eV per atom and volumes by 1.7% on average. Its competing phases and elements may have used any of our builds. Put on one zero, their energies agreed within 0.13 meV per atom in nine of ten, but about one magnetic run in fifty ended in another state."}}, "run_times": {"relaxation_and_ground_state": ["The learned potential PET-MAD, first guess at the structure, which DFT may not use (20 atoms): 9 s on 4 vCPUs (Intel Xeon).", "r²SCAN+rVV10 single point, 2 runs (20 atoms, 18 k-points, spin-polarised): 11 to 17 s each on 16 vCPUs (Intel Xeon).", "r²SCAN+rVV10 relaxation, 3 runs (20 atoms): from 8 s (60 k-points, 2 steps) to 25 s (18 k-points, 7 steps) on 16 vCPUs, summing to 52 s.", "r²SCAN+rVV10 single point with band energies, 2 runs (20 atoms, 18 k-points): 14 s (bands at 28 k-points) and 18 s (bands at 46 k-points) on 16 vCPUs (Intel Xeon).", "Together these used 30 vCPU-minutes."]}}